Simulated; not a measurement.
{"formula": "C12H12Br2CdN2O2", "space_group": "P-1", "property": "point defect", "of": {"defect": "H vacancy", "site": ["H", "2i", 0.3896, 0.6125, 0.1505]}, "method": {"name": "HSE06 supercell at one k-point, with the atoms held where r²SCAN+rVV10 left them after a search in PBEsol, and corrected for its size", "program": "VASP 6.6.1, with our DFT code for the band gap and the permittivities, and pydefect 0.10.1 for the correction"}, "notes": ["The remaining notes are on the crystal's structure and ground state.", "The gap in r²SCAN+rVV10 is typically 20 to 30% too narrow, by our tests."], "caution": "Some of these results are doubtful; see the notes after them.", "structure": {"cell": {"a": 4.011, "b": 7.966, "c": 9.972, "alpha": 83.56, "beta": 83.28, "gamma": 84.32}, "sites": [["N", "2i", 0.0224, 0.2136, 0.7972], ["H", "2i", 0.0359, 0.6003, 0.0653], ["H", "2i", 0.0717, 0.909, 0.6873], ["H", "2i", 0.1689, 0.4154, 0.332], ["H", "2i", 0.1951, 0.5907, 0.7535], ["H", "2i", 0.3896, 0.6125, 0.1505], ["H", "2i", 0.3374, 0.7063, 0.5263], ["Cd", "1a", 0, 0, 0], ["C", "2i", 0.0242, 0.508, 0.7216], ["C", "2i", 0.1151, 0.6182, 0.1634], ["C", "2i", 0.1921, 0.2382, 0.6802], ["C", "2i", 0.264, 0.9472, 0.6072], ["C", "2i", 0.3555, 0.1132, 0.5914], ["C", "2i", 0.409, 0.8349, 0.5164], ["O", "2i", 0.2161, 0.4004, 0.6263], ["Br", "2i", 0.4208, 0.188, 0.1024]], "relaxed_in": "r²SCAN+rVV10", "starting_structure": "a measured one from the Crystallography Open Database"}, "values": {"host_band_gap_eV": 3.48, "stable_charges": [1, 0], "further_charges_may_be_stable": true, "transition_levels": [{"charges": "+1/0", "above_valence_band_eV": 1.55, "below_conduction_band_eV": 1.93}]}, "ground_state": {"method": "r²SCAN+rVV10", "program": "our DFT code", "energy_above_hull_meV_per_atom": 217, "magnetic_order": "none"}, "notes_on_the_results": {"notes": ["Charges from +3 to −1 were calculated, in a supercell of 124 atoms whose images lie 10.7 Å apart. There, at one mean-value k-point, away from Γ, VASP relaxed ten defect structures with PBEsol, and then, with r²SCAN+rVV10, the best at each charge that the defect held. A relaxation stops, often at its first step in the second functional, once it is predicted to gain under 4 meV more in the first or 8 meV in the second, and that gain is counted. One that runs out of steps may have up to 50 meV left. The size correction (after Kumagai and Oba) uses a static permittivity of 4.1 to 5.9 by axis. Of three sites it is on the one that is lowest at a charge of +1, by 0.51 and 0.64 eV in PBEsol. Its other charges were started only there, and on another site its levels may differ. Of the six sites that H has, only three were calculated.", "VASP then ran HSE06 on three of the defect's structures and on the perfect cell, with the atoms held. Those are the states that were stable in r²SCAN or might become so, and the hybrid hasn't tested any other charge. The valence-band top is the perfect cell's highest level, moved by r²SCAN's step from its k-point to the true top, and the gap of 3.5 eV is HSE06's by our DFT code.", "A charge of −1 isn't counted, since its last carriers may belong to the host, and stay near the defect only in so small a cell. But it may be a real state of the defect.", "As the Fermi level rises through the gap, the defect's charge seems to go from +1 to 0, then −1. (+1/0) lies 1.55 eV above the valence-band top and 1.93 eV below the conduction-band bottom. (0/−1) isn't settled, and came out 3.33 eV above the valence-band top and 0.14 eV below the conduction-band bottom.", "Counting from the valence-band top, the study from r²SCAN+rVV10's energies, in the same gap, has (+1/0) at 1.42 eV.", "At a charge of +1, its nearest C (at first 1.09 Å away) moves about 0.25 Å outwards. At a charge of 0, with one unpaired electron and 52% of the atoms' spin on two C and one N, its nearest C (at first 1.09 Å away) moves about 0.1 Å outwards. At a charge of −1, its nearest C (at first 1.09 Å away) moves about 0.15 Å outwards.", "HSE06 often makes so wide a gap too narrow, by a few tenths of an eV or, in the widest, by over 2 eV, so levels may lie further from one edge or both than is given, and one just inside the true gap may be missed."], "on_the_method": {"known_error": "This sort of defect wasn't checked systematically, but donors' levels deeper than 0.1 eV were 0.3 eV from measured ones on average, and anion vacancies' 0.5 eV."}}, "run_times": {"this_property": ["Our DFT code, r²SCAN single point, 2 runs (31 atoms): 7 s (36 k-points) and 19 s (144 k-points) on 16 vCPUs (AMD EPYC).", "Our DFT code, r²SCAN single point with band energies, 3 runs (31 atoms, 36 k-points): from 6 s (bands at 15 k-points) to 15 s (bands at 114 k-points) on 16 vCPUs (AMD EPYC), summing to 30 s.", "Our DFT code, HSE06 single point with band energies (31 atoms, 36 k-points, bands at 2 k-points): 3.4 min on 16 vCPUs (AMD EPYC).", "Our DFT code, r²SCAN single point with band energies (31 atoms, 64 k-points, bands at 4 k-points): 8 s on 16 vCPUs (AMD EPYC).", "Our DFT code, r²SCAN DFPT Γ-point phonons, permittivity and Born charges with their ground state (31 atoms, 56 k-points, further k-points of its own for the field's response): 85 s on 16 vCPUs (AMD EPYC).", "pydefect, finite-size charge corrections, 11 runs: 2 to 3 s each on 4 vCPUs, summing to 28 s.", "Its runs, timed or not, include those on the perfect crystal, and the semilocal search for the defect's structures."]}}